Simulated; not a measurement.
{"formula": "Tl2O", "space_group": "R-3m", "property": "relaxed structure and ground state", "method": {"name": "MS2", "program": "VASP 6.6.1", "in_general": "The crystal is relaxed with density functional theory in VASP, a plane-wave PAW code, using MS2, a meta-GGA functional, with spin. DFT starts from a learned potential's guess (PET-MAD or PET-OMat) where that lies near the starting structure, and from the starting structure too where the guess goes far. A few collinear magnetic orders are tried wherever a moment survives, and the relaxation keeps the starting symmetry unless such an order lowers it. All this is at 0 K, for perfectly ordered crystals, without zero-point energy, spin–orbit coupling, a Hubbard U or long-range dispersion forces. VASP gives the energies, forces and stresses, and our own optimiser moves the atoms and the cell, with the stress corrected for the finite cutoff. In our tests, runs on one structure settled in states up to 0.17 eV per atom apart, and volumes were up to 8% too small.", "caveats": ["Spin–orbit coupling, which is left out, may narrow or close this gap. In our tests on 202 insulators with thallium, pooled over methods from PBE and r²SCAN to hybrids and G₀W₀, it took 0.15 eV off the gap in the median, and up to 1.0."]}, "values": {"volume_Å3_per_atom": 22.36, "density_g_per_cm3": 10.51, "formation_energy_eV_per_atom": -0.524, "band_gap_eV": 0.44, "least_direct_gap_eV": 0.54, "magnetic_order": "none"}, "structure": {"cell": {"a": 3.504, "c": 37.853}, "sites": [["Tl", "6c", 0, 0, 0.123], ["Tl", "6c", 0, 0, 0.2902], ["O", "6c", 0, 0, 0.4165]], "relaxed_in": "MS2", "starting_structure": "a measured one from the Crystallography Open Database", "before_relaxation": {"space_group": "R-3m", "cell": {"a": 3.516, "c": 37.84}, "sites": [["Tl", "6c", 0, 0, 0.123], ["Tl", "6c", 0, 0, 0.29], ["O", "6c", 0, 0, 0.417]]}}, "measured": ["Measured at an unlisted temperature: a = 3.516 Å and c = 37.840 Å (Sabrowsky, Zeitschrift für anorganische und allgemeine Chemie 381, 266, 1971; COD 1528007). The relaxed volume is 0.7% smaller. In the measured cell, the relaxed fractional coordinates put every atom within 0.02 Å of its measured place."], "notes_on_the_results": {"notes": ["Relaxed Tl₂O: space group R-3m, 6 atoms in the primitive cell, 22.36 Å³ per atom, 10.51 g/cm³", "Neighbours: Tl1 has 3 O at 2.52 Å [TlO₃ trigonal pyramid]. Tl2 has 3 O at 2.53 Å [TlO₃ trigonal pyramid]. O has 6 Tl (3 at 2.52 and 3 at 2.53 Å) [OTl₆ octahedron]. The shortest Tl–Tl distance is 3.50 Å.", "The strongest bonds, judged by their lengths, form layers, and the shortest contact between those is Tl–Tl at 3.84 Å.", "Formation energy: −0.524 eV per atom, from hcp Tl (space group P6_3/mmc) and O₂ molecules.", "Magnetism: no moments survive from a start with parallel spins.", "Band gap (MS2): 0.44 eV, indirect, from a point near k = (0.06, 0.06, 0) to the zone-boundary point k = (0.5, 0, 0.5). The least direct gap is 0.54 eV, at Γ. Spin–orbit coupling, which is left out, may narrow or close this gap. In our tests on 202 insulators with thallium, pooled over methods from PBE and r²SCAN to hybrids and G₀W₀, it took 0.15 eV off the gap in the median, and up to 1.0. Here k is in the reciprocal axes of the conventional cell."]}, "run_times": {"this_calculation": ["VASP, MS2 single point (6 atoms, 49 k-points, spin-polarised, light settings): 65 s on 4 vCPUs (AMD EPYC).", "The learned potential PET-OMat, finite-difference Hessian to precondition DFT's relaxation, 2 runs (6 atoms): 7 to 10 s each on 4 vCPUs.", "VASP, MS2 relaxation (6 atoms, 100 k-points, 5 steps): 4.8 min on 4 vCPUs (AMD EPYC).", "VASP, MS2 relaxation (6 atoms, 169 k-points, 3 steps): 1.8 min on 16 vCPUs (Intel Xeon).", "VASP, MS2 single point with band energies (6 atoms, 169 k-points, bands at 215 k-points): 11 min on 4 vCPUs (AMD EPYC).", "Together these used 98 vCPU-minutes."]}}